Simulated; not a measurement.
{"formula": "TiGeSi", "space_group": "C2/c", "property": "dilute substitutional solute", "of": {"solute": "Ga"}, "method": {"name": "r²SCAN supercell, relaxed in a fixed cell and corrected for its strain", "program": "dft", "known_error": "In pure non-magnetic metals, plain r²SCAN missed 22 measured heats of solution by 0.13 eV on average and up to 0.5, 32 changes of volume by 0.6 Å³ and up to 3.8, with transition metals' the worst, and 18 bindings with a vacancy by 0.07 eV and up to 0.2, and all three heats at saturation were 0.3 to 0.7 eV too high; no compound was checked."}, "notes": ["One atom of Ga took the place of one of Si or Ge or Ti in a supercell of 48 atoms that repeats every 9.8 Å, and the atoms were relaxed in the fixed cell. Each of three unlike sites was calculated.", "No site between the atoms was calculated. Each relaxation kept its starting symmetry, so a lower form with less would have been missed. Zero-point motion and the entropy of vibrations are left out."], "values": {"replaces": "Si", "heat_of_solution_from_its_element_eV": -0.04, "chemical_potential_of_the_replaced_atom_for_that_heat_from_its_element_eV": -0.27, "replaces_at_saturation": "Ge", "heat_of_solution_at_saturation_eV": 0.04, "change_of_volume_Å3_per_solute_atom": 3.6}, "structure": {"cell": {"a": 4.901, "b": 8.438, "c": 4.963, "beta": 119.43}, "sites": [["Ti", "4e", 0, 0.1237, 0.25], ["Ge", "4e", 0, 0.7927, 0.25], ["Si", "4e", 0, 0.4634, 0.25]], "relaxed_in": "r²SCAN", "starting_structure": "an ordered model of a disordered alloy, made by putting other elements into a structure from the Materials Project or the Crystallography Open Database and relaxing it with the learned potential PET-OMat"}, "ground_state": {"method": "r²SCAN", "program": "dft", "energy_above_hull_meV_per_atom": 96, "magnetic_order": "none"}, "notes_on_the_results": {"notes": ["Its heat of solution on Si is −0.04 eV, counted from α-Ga (space group Cmce), so dissolving it gives off heat. That is for the growth of the host that favours the solute most, with a chemical potential, counted from the element at 0 K, of −0.27 eV for Si, in equilibrium with elemental Ge and solid Ti₅Ge₄ from the Materials Project. It would be 0.03 eV on Ge and 2.55 eV on Ti, in the growth that favours each. So those differences aren't site preferences. In a growth in which the host is poorest in Si, the Ga prefers the site of Si to that of Ge by 0.07 eV. In a growth in which the host is poorest in Ge, the Ga prefers the site of Si to that of Ge by 0.07 eV. In a growth in which the host is poorest in Ti, the Ga prefers the site of Ge to that of Si by 0.15 eV. At saturation the heat on Ge is 0.04 eV, with chemical potentials, counted from the elements at 0 K, of −0.02 eV for Ga and 0.00 eV for Ge, in equilibrium with solid TiSi from the Materials Project, solid TiGa₃ from the Materials Project and solid TiSi₂ from the Materials Project. The higher that is, the less dissolves. The host lies 96 meV per atom above its competing phases, which set the chemical potentials. Its own atoms' are on average that much higher, and one element's may be several times that, which would shift the heats.", "Relaxing moves the nearest atoms: 2 Si by 0.03 Å outwards on average; 5 Ti by 0.05 Å outwards on average; 3 Ge by 0.02 Å inwards on average. By the cell's stress and the host's bulk modulus, each atom of Ga would swell the crystal by 3.6 Å³, or 24% of a mean atom's volume. No moment was put on the solute.", "The remaining notes are on the crystal's structure and ground state.", "Another structure of this formula, one from Alexandria in space group Cmcm, lies 40 meV per atom below the crystal."]}, "run_times": {"this_property": ["Choice of a supercell: 3 s on 16 vCPUs (AMD EPYC).", "r²SCAN single point, 9 runs: from 8 s (6 atoms, 1,536 k-points) to 2.4 min (48 atoms, 192 k-points) on 16 vCPUs (AMD EPYC), summing to 10 min.", "r²SCAN relaxation in a fixed cell, 6 runs (48 atoms, 3×3×3 k-mesh): from 29 s (5 steps) to 63 s (7 steps) on 16 vCPUs (AMD EPYC), summing to 3.8 min.", "Together these used 3.8 vCPU-hours.", "Its runs, timed or not, include those on the perfect crystal, but not any shared ones behind its elements' energies and its competing phases."]}}